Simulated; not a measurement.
{"formula": "C5H4IN2O2Rh", "space_group": "P2_1/c", "property": "relaxed structure and formation energy", "method": {"name": "r²SCAN+rVV10", "program": "dft", "known_error": "On molecular and organic crystals with hydrogen in our tests, none with a Hubbard U, it put 14 formation energies 0.1 eV per atom below their measured enthalpies, and made volumes 5% too small, on average. Its competing phases and elements may have used any of our builds. Put on one zero, their energies agreed within 0.13 meV per atom in nine of ten, but about one magnetic run in fifty ended in another state."}, "notes": ["The values with spin–orbit coupling rest on a further run, with no atom moved. All the others leave it out.", "The hull is built from a list of measured and predicted phases of these elements, in the same method. Most of those were relaxed by a learned potential and then loosely by DFT, which in a few left the potential's cell as it was.", "In our tests the cohesive energies of 22 transition metals missed by 0.4 eV per atom on average, and a compound carries its elements' errors in proportion.", "The formation energy leaves out zero-point energy, which matters with so much hydrogen, and in our tests those of compounds rich in N–H bonds lay 0.06 to 0.19 eV per atom below their measured enthalpies.", "The cohesive energy is relative to free atoms, and not to free molecules.", "An organic compound can lie far above the hull and still keep, since its bonds change only over high barriers.", "The groups are judged by their atoms' distances, and leave out bonds to metals.", "A label such as C1 counts that element's sites, in the structure's order.", "The formation energy is relative to fcc Rh, graphite, O₂ molecules, N₂ molecules, H₂ molecules and solid I₂.", "Our list of phases has no other structure of this formula, so none was compared.", "In a crystal of molecules, the gap in r²SCAN+rVV10 was typically 35 to 45% narrower than by G₀W₀ in our tests."], "values": {"formation_energy_eV_per_atom": -0.251, "energy_above_hull_meV_per_atom": 244, "cohesive_energy_eV_per_atom": 4.95, "band_gap_eV": 2.13, "gap_is_direct": true, "least_direct_gap_eV": 2.13, "density_g_per_cm3": 2.73, "volume_Å3_per_atom": 14.35, "magnetic_order": "none", "formation_energy_with_spin_orbit_eV_per_atom": -0.249, "band_gap_with_spin_orbit_eV": 2.11, "least_direct_gap_with_spin_orbit_eV": 2.11, "covalent_groups_of_non_metals_per_formula_unit": {"CO": 2, "C3H4N2": 1}, "dimensions_of_bonding": 0, "is_polar": false, "nearest_neighbours_Å": {"N–H": 1.02, "C–H": 1.08, "C–O": 1.15, "C–N": 1.34, "Rh–C": 1.83, "H–I": 2.68}, "neighbours": {"Rh": "2 C at 1.83 and 1.84 Å (90° apart), 1 N at 2.11 Å and 1 I at 2.69 Å [RhC₂NI square, uneven bonds, angles 84 to 94°]", "C1 and C2": "1 O at 1.15 Å and 1 Rh at 1.83 to 1.84 Å (O–C–Rh 178 to 180°)", "C3 and C4": "1 H at 1.08 Å, 1 N at 1.34 Å and 1 C at 1.38 to 1.39 Å (N–C–C 107 to 111°)", "C5": "1 H at 1.08 Å and 2 C at 1.38 and 1.39 Å (C–C–C 105°)", "O1 and O2": "1 C at 1.15 Å", "N1": "1 C at 1.34 Å, 1 N at 1.35 Å (C–N–N 106°) and 1 Rh at 2.11 Å", "N2": "1 H at 1.02 Å, 1 C at 1.34 Å and 1 N at 1.35 Å (C–N–N 112°)", "H1": "1 N at 1.02 Å, facing 1 I at 2.68 Å (N–H···I 131°)", "H2, H3 and H4": "1 C at 1.08 Å", "I": "1 H at 2.68 Å (bonded to another atom) and 1 Rh at 2.69 Å"}, "shortest_distances_of_other_pairs_Å": {"Rh–O": 2.98, "Rh–Rh": 3.49}, "lowest_mixture_of_other_formulas": [{"formula": "C3H3O3N3", "space_group": "C2/c", "share_of_atoms": 0.333, "formation_energy_eV_per_atom": -0.711, "structure_is_from": "the Materials Project"}, {"formula": "C", "share_of_atoms": 0.233}, {"formula": "Rh(NH3)3I3", "space_group": "P2_1/m", "share_of_atoms": 0.178, "formation_energy_eV_per_atom": -0.457, "structure_is_by_analogy": true}, {"formula": "NH4HCO3", "space_group": "Pccn", "share_of_atoms": 0.167, "formation_energy_eV_per_atom": -0.965, "structure_is_from": "the Materials Project"}, {"formula": "RhI3", "space_group": "C2/m", "share_of_atoms": 0.044, "formation_energy_eV_per_atom": -0.356, "structure_is_from": "the Materials Project"}, {"formula": "Rh", "share_of_atoms": 0.044}], "energy_above_that_mixture_meV_per_atom": 244}, "measured": ["Measured at 180 K: a = 10.360 Å, b = 7.060 Å, c = 14.550 Å and β = 121.74° (Adcock et al., Inorganic Chemistry, 2012; COD 4329981). The relaxed volume is 4.9% smaller. In the measured cell, the relaxed fractional coordinates put every atom but H within 0.09 Å of its measured place, and every H within 0.24 Å. A measured place of H is often rough, above all where it was found with X-rays, which hardly see H and put it too near the atom that it is bonded to.", "Measured: volume 15.09 Å³/atom (180 K, diffraction)."], "structure": {"cell": {"a": 10.254, "b": 6.795, "c": 14.428, "beta": 121.09}, "sites": [["Rh", "4e", 0.009, 0.1077, 0.226], ["C", "4e", 0.0851, 0.608, 0.4227], ["C", "4e", 0.1961, 0.1054, 0.2387], ["C", "4e", 0.3453, 0.6186, 0.3702], ["C", "4e", 0.3677, 0.5962, 0.2266], ["C", "4e", 0.4525, 0.6105, 0.3383], ["O", "4e", 0.1393, 0.6087, 0.5149], ["O", "4e", 0.3135, 0.1041, 0.2473], ["N", "4e", 0.2038, 0.6091, 0.2838], ["N", "4e", 0.2208, 0.5953, 0.1976], ["H", "4e", 0.1263, 0.5896, 0.1224], ["H", "4e", 0.3628, 0.6326, 0.4503], ["H", "4e", 0.4006, 0.5868, 0.167], ["H", "4e", 0.4254, 0.1174, 0.1112], ["I", "4e", 0.1707, 0.1094, 0.4438]], "relaxed_in": "r²SCAN+rVV10", "before_relaxation": {"source": "a measured one from the Crystallography Open Database", "space_group": "P2_1/c", "cell": {"a": 10.36, "b": 7.06, "c": 14.55, "beta": 121.74}, "sites": [["Rh", "4e", 0.0088, 0.1098, 0.2298], ["C", "4e", 0.0855, 0.6096, 0.42], ["C", "4e", 0.1949, 0.1074, 0.2425], ["C", "4e", 0.3431, 0.6297, 0.3687], ["C", "4e", 0.3684, 0.5933, 0.2306], ["C", "4e", 0.4499, 0.6178, 0.34], ["O", "4e", 0.1397, 0.6093, 0.511], ["O", "4e", 0.3098, 0.106, 0.2506], ["N", "4e", 0.2026, 0.6124, 0.2828], ["N", "4e", 0.2224, 0.5906, 0.1995], ["H", "4e", 0.141, 0.576, 0.1359], ["H", "4e", 0.3664, 0.6479, 0.4406], ["H", "4e", 0.4083, 0.5807, 0.1851], ["H", "4e", 0.4429, 0.125, 0.1138], ["I", "4e", 0.1649, 0.1099, 0.445]]}}, "notes_on_the_results": {"notes": ["DFT reaches this structure both by itself and after a learned potential has taken the relaxation's first steps. No distortion of lower symmetry was looked for, except any that an order of spins or orbitals brings, so the crystal may be unstable against one.", "The strongest bonds, judged by their lengths, form separate RhC₅O₂N₂H₄I groups, and the shortest contact between those is O–H at 2.53 Å. Between atoms other than H it is O–O at 3.04 Å.", "The relaxed crystal is itself among the listed phases, and the Materials Project or the COD lists a sample in its space group.", "No moments survive from a start with parallel spins.", "The band gap is direct, at the zone-boundary point k = (0.5, 0, 0). The valence bands are as high at Γ, to within 0.01 eV. The conduction bands are as low at a point near k = (0.41, 0, −0.64), to within 0.01 eV. Here k is in the reciprocal axes of the conventional cell."]}, "run_times": {"relaxation_and_ground_state": ["The learned potential PET-MAD, first guess at the structure, which DFT may not use (60 atoms): 39 s on 4 vCPUs (AMD EPYC).", "r²SCAN+rVV10 single point, 3 runs (60 atoms, 12 k-points): from 13 s to 36 s (spin-polarised) on 16 vCPUs (Intel Xeon), summing to 74 s.", "r²SCAN+rVV10 relaxation, 4 runs (60 atoms): from 23 s (12 k-points, 5 steps) to 2.2 min (12 k-points, 13 steps) on 16 vCPUs (Intel Xeon), summing to 4.0 min.", "r²SCAN+rVV10 single point with band energies, 2 runs (60 atoms, 12 k-points): 32 s (bands at 23 k-points) and 43 s (bands at 49 k-points) on 16 vCPUs (Intel Xeon).", "r²SCAN+rVV10+SOC single point with band energies (60 atoms, 12 k-points, bands at 13 k-points): 75 s on 16 vCPUs (Intel Xeon).", "Together these used 2.1 vCPU-hours."]}}